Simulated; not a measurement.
{"step": "CH3CH2OH* → CH2CH2OH* + H*", "face": "Ir(111)", "about": "Part of a network of reactions for the thermal atomic layer deposition of Ir on itself. The slab was cut from the crystal at rev-vdW-DF2's lattice (a = 3.859 Å), and is 11.1 Å thick, with its lowest 67% of atoms held. In rev-vdW-DF2's tests of this slab with Cl, CO and an adatom, a finer k-mesh than the energies' moved an energy of adsorption by up to 0.02 eV (1.0%), a wider cell (where the site was the same) by 0.05 eV (2.3%), and more held layers by 0.06 eV (2.9%), where the percentages are of those energies' mean size.", "method": "Plane-wave PAW DFT in our DFT code. rev-vdW-DF2 made the structures and vibrations, from starts that learned potentials proposed, and r²SCAN+rVV10, optB88-vdW and RPBE are single points on those structures. optB88-vdW is close kin to rev-vdW-DF2, so their agreement shows little, and RPBE has no dispersion, so it binds large fragments too weakly. A star marks what is adsorbed. Each fragment is alone in its cell on a clean face, where a film that grows is crowded and rough. Energies are electronic, with no zero-point energy unless they say so. The slab is Ir96, with its lowest 64 atoms held, in a cell of 1.03 nm² by 30 Å, with a dipole correction. Its k-mesh is 2×2 shifted for structures and 3×3 shifted for energies, which are extrapolated from a Gaussian smearing of 0.2 eV. Each energy had a search for lower electronic states. rev-vdW-DF2's also tested for a magnet, and the other methods have spin only where it found one. Wavenumbers are with the slab held still, so by the reduced mass the stretch of a bond to one of its atoms is too low, by up to about half where that atom is much the lighter. Reactants and products are each at their lowest found, and apart, from runs that aren't among those timed here. Free molecules and solids were relaxed in rev-vdW-DF2 too, in cells and meshes of their own, and each method has one cutoff for them and the slab. Atoms count as bonded within 1.22 times the sum of their covalent radii plus 0.1 Å, and hollows of different stacking aren't told apart.", "search": "The learned potential PET-MAD began 18 scans and 40 guesses with the bonds half made, and refined the lowest, which it also tried at 24 other places. Another learned potential climbed from 32 copies of the lowest tops. DFT tried 2 of the lowest paths, and a lower one may exist. Moves between sites and conformers are taken to be faster than the step. One calculator jumped between all these structures, which is the likely cause of any warning on its trajectory's energy.", "known_errors": ["Against 15 barriers of small molecules on Ru, Rh, Ir and NiAl, derived from measurements (three are those of functionals that match molecular beams, one of them RPBE), the mean absolute error was 0.41 eV (46% of the mean size) in rev-vdW-DF2, 0.50 (55%) in r²SCAN+rVV10, 0.35 (39%) in optB88-vdW and 0.16 (18%) in RPBE. On average rev-vdW-DF2 put the 7 from the gas 0.56 eV (77%) too low, the 5 splittings on the surface 0.29 eV (31%) too low and the 3 recombinations 0.28 eV (22%) too high. In rev-vdW-DF2, 29 differences between them of over 0.2 eV (0.87 on average) were 58% off, and 86% had the right sign. So rev-vdW-DF2 missed our pass mark (0.2 eV and 25%, with differences under 50% off and 85% right in sign). RPBE met it. Trends between faces are barely tested. No measured case had a halogen, a precursor or a large ligand, or was on Mo or a silicide.", "A random 162 steps were searched again on PET-MAD alone, about three times as hard and from another seed. In rev-vdW-DF2 its top was over 0.1 eV lower (about 14% of a typical barrier) in 24, and that much higher in 11. Only 10 of the lower ones were converged saddles that lead to the products, and those were at most 0.5 eV lower.", "As a test of the program alone, VASP made r²SCAN+rVV10 single points on the same structures for 1099 steps of smaller fragments without spin. Its barriers differed from our DFT code's by a mean 0.004 eV (0.6% of their mean size), and by at most 0.03."], "outcome": "The top is a saddle that was converged on DFT's forces, with a negative curvature along its mode. DFT relaxations from its two sides gave the structures before and after it. Those could stop at 0.05 eV/Å, so either may be a shelf and no true minimum.", "top_above_the_reactants_eV": {"rev-vdW-DF2": 0.63, "r²SCAN+rVV10": 0.55, "optB88-vdW": 0.74, "RPBE": 0.9, "range": "0.35 eV, 50% of their mean size (0.19 eV without RPBE)"}, "top_above_the_free_molecule_eV": {"rev-vdW-DF2": -0.16, "r²SCAN+rVV10": -0.45, "optB88-vdW": -0.08, "RPBE": 0.93, "range": "1.38 eV, 341% of their mean size (0.37 eV without RPBE)", "signs": "differ, but only by RPBE's"}, "reaction_energy_eV": {"rev-vdW-DF2": -0.23, "r²SCAN+rVV10": -0.36, "optB88-vdW": -0.16, "RPBE": 0.07, "range": "0.43 eV, 210% of their mean size (0.20 eV without RPBE)", "signs": "differ, but only by RPBE's"}, "rates": {"about": "By transition-state theory, at kT/h over the highest in free energy of the top and the two sides, with no tunnelling, diffusion or count of equivalent paths. Where two fragments meet, a constant is per site, and is to be multiplied by both coverages. The adsorbate's atoms vibrate harmonically on a rigid slab, with imaginary modes and those under 50 cm⁻¹ raised to that, which understates the entropy of what is loosely bound.", "°C": [200, 300, 400], "forward": {"rev-vdW-DF2_zero_point_change_to_the_top_eV": -0.13, "rev-vdW-DF2_prefactor_over_the_top_at_300_°C_per_s": "5.5e+11", "log10_rate_constant_per_s": {"rev-vdW-DF2": [6.4, 7.3, 8.0], "r²SCAN+rVV10": [7.2, 8.0, 8.6], "optB88-vdW": [5.1, 6.3, 7.1], "RPBE": [3.5, 5.0, 6.0], "range": [3.7, 3.0, 2.6], "range_without_RPBE": [2.1, 1.7, 1.5]}}, "backward": {"rev-vdW-DF2_zero_point_change_to_the_top_eV": -0.03, "rev-vdW-DF2_prefactor_over_the_top_at_300_°C_per_s": "9.7e+12", "log10_rate_constant_per_s": {"rev-vdW-DF2": [4.2, 5.7, 6.8], "r²SCAN+rVV10": [3.6, 5.3, 6.5], "optB88-vdW": [3.6, 5.3, 6.5], "RPBE": [4.4, 6.0, 7.0], "range": [0.8, 0.7, 0.5], "range_without_RPBE": [0.6, 0.4, 0.3]}}, "from_the_gas": {"about": "Of an ideal gas that is trapped at every collision, and then either leaves or takes this step, on 15 sites a nm².", "collisions_per_site_and_s_at_10_Pa": [12000.0, 11000.0, 10000.0], "log10_chance_per_collision": {"rev-vdW-DF2": [-2.4, -2.8, -3.0], "r²SCAN+rVV10": [-0.1, -0.4, -0.9], "optB88-vdW": [-3.3, -3.5, -3.6], "RPBE": [-14.1, -12.4, -11.2], "range": [14.0, 12.0, 10.3], "range_without_RPBE": [3.2, 3.1, 2.7]}}}, "in_rev-vdW-DF2": {"apart": {"CH3CH2OH*": "O to 1 Ir", "CH2CH2OH*": "C to 1 Ir; O to 1 Ir", "H*": "H to 1 Ir"}, "along_the_path": {"before": {"eV_against_the_top_on_the_structures_mesh": -0.61, "parting_C1–H4_Å": 1.11, "bonded": "O to 1 Ir"}, "top": {"eV_against_the_top_on_the_structures_mesh": 0.0, "parting_C1–H4_Å": 1.46, "bonded": "C to 1 Ir; H to 1 Ir; O to 1 Ir"}, "after": {"eV_against_the_top_on_the_structures_mesh": -0.59, "parting_C1–H4_Å": 2.47, "bonded": "C to 1 Ir; H to 3 Ir; O to 1 Ir"}}, "at_the_top": {"bonds_to_the_slab_Å": {"C1–Ir(s)": [2.29], "H4–Ir(s)": [1.66], "O8–Ir(s)": [2.25]}, "own_bonds_Å": {"C1–H2": 1.1, "C1–H3": 1.11, "C1–C5": 1.51, "C5–H6": 1.1, "C5–H7": 1.1, "C5–O8": 1.45, "O8–H9": 0.98}, "bader_charge_e": 0.11, "bader_charges_e": {"C1": -0.13, "H2": 0.06, "H3": 0.05, "H4": 0.06, "C5": 0.45, "H6": 0.03, "H7": 0.05, "O8": -1.02, "H9": 0.56}, "work_function_eV": {"clean": 5.75, "with_it": 4.57}, "d_band_centre_of_the_bonded_atoms_when_clean_eV": -2.13, "largest_move_of_a_slab_atom_Å": 0.14, "wavenumbers_cm-1": "804i 92 118 134 217 275 354 408 483 569 738 902 904 1022 1060 1170 1208 1295 1350 1384 1415 1912 2912 2923 2972 2999 3509", "structure_Å": "C1 0.00 0.00 2.43; H2 0.07 -1.09 2.51; H3 0.80 0.40 3.08; H4 0.72 0.86 1.49; C5 -1.32 0.55 2.92; H6 -1.43 0.37 4.00; H7 -1.39 1.64 2.73; O8 -2.49 -0.01 2.28; H9 -2.50 -0.99 2.41; Ir(s) 0.15 0.08 0.14; Ir(s) -2.60 0.10 0.04"}}, "notes": ["No barrier was sought between the gas and its adsorbed state."], "run_times": ["a search for a fragment's poses with the learned potential PET-MAD (105 atoms): 680 s on 16 vCPUs (AMD EPYC).", "a search for a step's saddles with the learned potential PET-MAD (105 atoms): 1,143 s on 16 vCPUs (AMD EPYC).", "rev-vdW-DF2 search for a saddle and its ends in our DFT code, with the learned potential PET-MAD choosing the steps (105 atoms): 1,614 s on 16 vCPUs (AMD EPYC).", "rev-vdW-DF2 relaxation of a slab in our DFT code (96 atoms): 58 s on 16 vCPUs (AMD EPYC).", "rev-vdW-DF2 single point on a slab in our DFT code, with a search for lower electronic states, 3 runs (96 to 105 atoms): 37 to 866 s each on 16 vCPUs (AMD EPYC).", "r²SCAN+rVV10 single point on a slab in our DFT code, with a search for lower electronic states, 2 runs (96 to 105 atoms): 276 to 511 s each on 16 vCPUs (AMD EPYC).", "optB88-vdW single point on a slab in our DFT code, with a search for lower electronic states, 2 runs (96 to 105 atoms): 70 to 120 s each on 16 vCPUs (AMD EPYC).", "RPBE single point on a slab in our DFT code, with a search for lower electronic states, 2 runs (96 to 105 atoms): 52 to 112 s each on 16 vCPUs (AMD EPYC).", "searches for saddles and their ends with a learned potential, and not DFT (105 atoms): 39 s on one shared H100.", "rev-vdW-DF2 force constants of an adsorbate by finite differences in our DFT code, 2 runs (105 atoms): 1,006 to 1,131 s each on 16 vCPUs (AMD EPYC)."]}